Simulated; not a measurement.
{"material": "Hf0.5Zr0.5O2 with Sr on 3.12% of the cation sites and compensating vacancies on 1.56% of the O sites, as a (111) film at -1% biaxial strain", "wanted": "its permittivity, stiffness and piezoelectric constants", "series": ["Hf0.5Zr0.5O2 with 1 Sr on cation sites and 1 anion vacancy, in a cell of 32 formula units, as a (111) film: the strain changes", "Fluorite oxides with 1 Sr on cation sites and 1 anion vacancy, in a cell of 32 formula units, as a (111) film at -1% strain: the host changes", "Hf0.5Zr0.5O2 with 1 X on cation sites and 1 anion vacancy, in a cell of 32 formula units, as a (111) film at -1% strain: the element X changes"], "method": "Plane-wave PAW DFT in our DFT code, at 0 K, in a neutral periodic cell of 32 formula units, Zr16Hf15SrO63, with a smooth cutoff centred at 570 eV (510 in HSE06). Structures were searched with the learned potential PET-MAD, and relaxed on the forces of r²SCAN+rVV10. The cations are in one fixed quasi-random arrangement. Vacancies and guest anions are on the lowest sites that a search of each stress-free phase found. The search for the tetragonal phase leans against forms in which Hf and Zr lose their eighth bond, so such a form can lie lower. The film is a bulk cell with no surfaces, whose plane is held at this strain from the same composition's stress-free polar phase (positive is tensile). It can stretch and shear out of that plane. The other phases are clamped to that plane, each in the lowest of the orientations that fit it best. One that wasn't found may last in an orientation that fits less well. Values in r²SCAN, PBEsol and LDA are each relaxed again in that functional, on its own lattice. Gaps are between the last filled and the first empty level on four k-points that include Γ, after a search for lower electronic states, and HSE06's are on the r²SCAN+rVV10 structures. Optical permittivities and Born charges are by perturbation theory, on k-points that our DFT code refines. The ions' harmonic response, the stiffness and the Berry phases are by finite differences on the k-point (¼, ¼, ¼).", "definitions": "Permittivities are relative and at fixed strain, stiffnesses are at fixed field, and piezoelectric constants are the proper ones. All are those of one domain, with no part from moving walls, hopping defects or a change of phase. Axes 1, 2 and 3 are x, y and z, which lie along or near each cell's a, b and c. In the polar phase a is the long axis, and c points along the polarisation as counted from the fluorite structure. The tetragonal phase has a cell like the fluorite's, and its fourfold axis is that of its largest shift, which is usually a. d33f is along the normal of the film, with the plane across it clamped. A mean is a third of the trace. Stiffnesses are the slopes of the stress in the strained state, and C13 is that of σ3. The effective polar frequency is that at which one vibration with all the Born charges' strength would give the ions' part of the permittivity. The shifts are means along axis 3, for a field or a strain along it, and linearity is tested only there. Coordinations are Hoppe's effective ones.", "known_errors": ["Mean errors of r²SCAN+rVV10 against measurements at room temperature, with marks that were set beforehand: monoclinic and polar fluorites' static permittivity, 17% on 4 values (mark 25%); bulk yttria-stabilised zirconia's static permittivity, 21% on 4 values (mark 20%) and 44% on 1 change with doping, which misses; doped tetragonal and cubic films' static permittivity, 41% on 6 values (mark 25%), which misses; yttria-stabilised zirconia's optical permittivity, 9% on 1 value (mark 10%).", "For HfO2 and its alloys alone, the sizes were off by these amounts: static permittivity −31 to +145% (8 values).", "For ZrO2 and its alloys alone, the sizes were off by these amounts: static permittivity −11 to +27% (6 values); optical permittivity +9% (1 value).", "Laboratories differ by up to about half on these permittivities. Stiffnesses, piezoelectric constants, strained films and uncompensated vacancies weren't checked against measurements.", "Against denser k-meshes, in one or two doped cells, the semilocal permittivities, stiffnesses and e33 moved by 0.2% at most, and the shears' e by under 2%, but the one k-point splits tetragonal HfO2's two equal principal values by up to 6%.", "In 16 polar cells VASP, along our DFT code's patterns of shifts, differed on average by 2.9% in the ions' part of ε33, 3.7% in e33 and 0.6% in C33.", "In 3 doped hafnias, the standard deviation between two or three quasi-random arrangements was 0 to 2% in the monoclinic phase's mean static permittivity, 1 to 5% in the polar one's, 18 to 39% in the tetragonal one's and 7 to 43% in e33.", "In 5 doped zirconias, the standard deviation between two or three quasi-random arrangements was 0 to 1% in the monoclinic phase's mean static permittivity, 1 to 10% in the polar one's, 2 to 7% in the tetragonal one's and 3 to 32% in e33."], "doubts": ["Some of these results are doubtful; see the notes after them."], "phases": {"polar orthorhombic (Pca2₁)": {"mean_static_permittivity": {"r²SCAN+rVV10": 22.5, "r²SCAN": 23.2, "PBEsol": 23.8, "LDA": 22.5}, "static_permittivity_normal_to_the_film": {"r²SCAN+rVV10": 23.4, "r²SCAN": 24.3, "PBEsol": 24.9, "LDA": 23.3}, "static_permittivity_11_22_33": {"r²SCAN+rVV10": [19.7, 23.5, 24.3], "r²SCAN": [20.2, 24.4, 25.0], "PBEsol": [20.9, 25.3, 25.2], "LDA": [19.7, 23.8, 24.0]}, "mean_optical_permittivity": {"r²SCAN+rVV10": 4.85, "r²SCAN": 4.82, "PBEsol": 5.27, "LDA": 5.28}, "e33_C_per_m2": {"r²SCAN+rVV10": -1.71, "r²SCAN": -1.49, "PBEsol": -1.6, "LDA": -1.88}, "e31_C_per_m2": {"r²SCAN+rVV10": -1.28, "r²SCAN": -1.46, "PBEsol": -1.21, "LDA": -0.96}, "e32_C_per_m2": {"r²SCAN+rVV10": -1.79, "r²SCAN": -1.74, "PBEsol": -1.69, "LDA": -1.71}, "e15_C_per_m2": {"r²SCAN+rVV10": -0.18, "r²SCAN": -0.23, "PBEsol": -0.18, "LDA": -0.11}, "e24_C_per_m2": {"r²SCAN+rVV10": 0.63, "r²SCAN": 0.63, "PBEsol": 0.67, "LDA": 0.68}, "d33f_pm_per_V": {"r²SCAN+rVV10": -3.26, "r²SCAN": -3.53, "PBEsol": -3.24, "LDA": -2.92}, "C11_C22_C33_GPa": {"r²SCAN+rVV10": [398, 382, 373], "r²SCAN": [381, 384, 380], "PBEsol": [382, 369, 362], "LDA": [414, 385, 369]}, "C23_C13_C12_GPa": {"r²SCAN+rVV10": [126, 124, 158], "r²SCAN": [127, 118, 149], "PBEsol": [125, 124, 155], "LDA": [131, 139, 172]}, "C44_C55_C66_GPa": {"r²SCAN+rVV10": [91, 91, 124], "r²SCAN": [89, 86, 120], "PBEsol": [84, 85, 118], "LDA": [89, 93, 126]}, "gap_eV": {"r²SCAN+rVV10": 4.07, "r²SCAN": 4.11, "PBEsol": 3.6, "LDA": 3.57, "HSE06": 5.19}, "lattice_constants_A": {"r²SCAN+rVV10": [5.238, 5.03, 5.069], "r²SCAN": [5.252, 5.041, 5.086], "PBEsol": [5.229, 5.025, 5.064], "LDA": [5.184, 4.987, 5.02]}, "what_explains_them_in_r²SCAN+rVV10": {"angles_deg": [89.2, 89.3, 89.3], "volume_per_cation_site_A3": 33.38, "density_g_per_cm3": 8.135, "by_element": {"Sr": {"coordination": 6.3, "bond_A": 2.434, "bader_charge_e": 1.59, "mean_born_charge_e": 2.66, "shift_against_O_pm_per_MV_per_cm": 0.75, "shift_against_O_pm_per_percent_of_strain": -2.38}, "Hf": {"coordination": 6.7, "bond_A": 2.122, "bader_charge_e": 2.72, "mean_born_charge_e": 5.23, "shift_against_O_pm_per_MV_per_cm": 0.79, "shift_against_O_pm_per_percent_of_strain": -1.16}, "Zr": {"coordination": 6.7, "bond_A": 2.137, "bader_charge_e": 2.68, "mean_born_charge_e": 5.3, "shift_against_O_pm_per_MV_per_cm": 0.83, "shift_against_O_pm_per_percent_of_strain": -1.24}, "O": {"coordination": 3.4, "bond_A": 2.13, "bader_charge_e": -1.36, "mean_born_charge_e": -2.63}}, "mean_stress_in_the_plane_GPa": -3.8, "anions'_mean_polar_shift_A": 0.288, "vacancies'_and_guest_anions'_sites": [{"what": "anion vacancy", "bonded_sites": ["Hf", "Sr", "Zr"], "nearest_dopant_A": 2.0}], "effective_polar_frequency_per_cm": 310, "ions'_part_of_the_permittivity_33": {"linear": 19.5, "between fields of ±1 MV/cm": 19.5}, "with_the_ions_clamped": {"e33_C_per_m2": 0.6, "C33_GPa": 436}, "ions'_part_of_e33_C_per_m2": {"linear": -2.31, "between strains of ±0.5%": -2.31}}}, "tetragonal (P4₂/nmc)": {"orientation": "It has its fourfold axis at about 55° to the film's normal.", "mean_static_permittivity": {"r²SCAN+rVV10": 32.2, "r²SCAN": 36.6, "PBEsol": 33.1, "LDA": 29.4}, "static_permittivity_normal_to_the_film": {"r²SCAN+rVV10": 30.1, "r²SCAN": 32.1, "PBEsol": 31.0, "LDA": 29.2}, "static_permittivity's_principal_values": {"r²SCAN+rVV10": [23.7, 32.6, 40.3], "r²SCAN": [24.9, 34.9, 49.9], "PBEsol": [25.0, 32.8, 41.3], "LDA": [23.4, 30.4, 34.5]}, "mean_optical_permittivity": {"r²SCAN+rVV10": 4.86, "r²SCAN": 4.84, "PBEsol": 5.3, "LDA": 5.31}, "gap_eV": {"r²SCAN+rVV10": 4.38, "r²SCAN": 4.39, "PBEsol": 3.86, "LDA": 3.88, "HSE06": 5.53}, "lattice_constants_A": {"r²SCAN+rVV10": [5.166, 5.104, 5.098], "r²SCAN": [5.187, 5.115, 5.11], "PBEsol": [5.149, 5.103, 5.094], "LDA": [5.094, 5.065, 5.054]}, "share_of_Hf_and_Zr_with_eight_bonds_of_those_that_vacancies_allow": {"r²SCAN+rVV10": 0.44, "r²SCAN": 0.44, "PBEsol": 0.37, "LDA": 0.41}, "what_explains_them_in_r²SCAN+rVV10": {"angles_deg": [88.1, 89.8, 89.3], "volume_per_cation_site_A3": 33.59, "density_g_per_cm3": 8.084, "by_element": {"Sr": {"coordination": 6.9, "bond_A": 2.452, "bader_charge_e": 1.59, "mean_born_charge_e": 2.61, "shift_against_O_pm_per_MV_per_cm": 0.8}, "Hf": {"coordination": 6.6, "bond_A": 2.127, "bader_charge_e": 2.73, "mean_born_charge_e": 5.23, "shift_against_O_pm_per_MV_per_cm": 1.06}, "Zr": {"coordination": 6.6, "bond_A": 2.146, "bader_charge_e": 2.69, "mean_born_charge_e": 5.37, "shift_against_O_pm_per_MV_per_cm": 1.31}, "O": {"coordination": 3.3, "bond_A": 2.141, "bader_charge_e": -1.36, "mean_born_charge_e": -2.65}}, "mean_stress_in_the_plane_GPa": -0.8, "anions'_mean_tetragonal_shift_along_a_b_c_A": [0.27, 0.02, 0.01], "vacancies'_and_guest_anions'_sites": [{"what": "anion vacancy", "bonded_sites": ["Hf", "Hf", "Sr", "Zr"], "nearest_dopant_A": 2.1}], "effective_polar_frequency_per_cm": 248, "ions'_part_of_the_permittivity_33": {"linear": 29.6, "between fields of ±1 MV/cm": 29.7}}}, "monoclinic (P2₁/c)": {"orientation": "It has its long axis (when stress-free) at about 55° to the film's normal, its twofold axis at about 55° to the film's normal and the normal within its acute angle.", "mean_static_permittivity": {"r²SCAN+rVV10": 26.6, "r²SCAN": 24.5, "PBEsol": 24.9}, "static_permittivity_normal_to_the_film": {"r²SCAN+rVV10": 24.4, "r²SCAN": 22.5, "PBEsol": 23.3}, "static_permittivity's_principal_values": {"r²SCAN+rVV10": [17.1, 24.1, 38.4], "r²SCAN": [16.6, 23.5, 33.5], "PBEsol": [17.5, 23.8, 33.3]}, "mean_optical_permittivity": {"r²SCAN+rVV10": 4.68, "r²SCAN": 4.64, "PBEsol": 5.07}, "gap_eV": {"r²SCAN+rVV10": 4.32, "r²SCAN": 4.32, "PBEsol": 3.84, "HSE06": 5.43}, "lattice_constants_A": {"r²SCAN+rVV10": [5.072, 5.162, 5.369], "r²SCAN": [5.083, 5.181, 5.403], "PBEsol": [5.066, 5.164, 5.375]}, "no_value": {"LDA": "It relaxed to a structure nearer to the tetragonal phase. It ended 0.35 Å rms from the pure tetragonal phase, with 3 atoms over 0.7 Å from its sites, and 39% of the way to the polar phase."}, "what_explains_them_in_r²SCAN+rVV10": {"angles_deg": [84.7, 87.8, 89.7], "volume_per_cation_site_A3": 34.97, "density_g_per_cm3": 7.765, "by_element": {"Sr": {"coordination": 6.2, "bond_A": 2.416, "bader_charge_e": 1.6, "mean_born_charge_e": 2.67, "shift_against_O_pm_per_MV_per_cm": 0.68}, "Hf": {"coordination": 6.2, "bond_A": 2.107, "bader_charge_e": 2.72, "mean_born_charge_e": 5.19, "shift_against_O_pm_per_MV_per_cm": 0.55}, "Zr": {"coordination": 6.2, "bond_A": 2.13, "bader_charge_e": 2.69, "mean_born_charge_e": 5.27, "shift_against_O_pm_per_MV_per_cm": 0.52}, "O": {"coordination": 3.2, "bond_A": 2.124, "bader_charge_e": -1.36, "mean_born_charge_e": -2.62}}, "mean_stress_in_the_plane_GPa": 0.0, "vacancies'_and_guest_anions'_sites": [{"what": "anion vacancy", "bonded_sites": ["Hf", "Sr", "Zr"], "nearest_dopant_A": 2.1}], "effective_polar_frequency_per_cm": 273, "ions'_part_of_the_permittivity_33": {"linear": 13.1, "between fields of ±1 MV/cm": 13.1}}}}, "changes": {"from": "Hf0.5Zr0.5O2 with Sr on 3.12% of the cation sites and compensating vacancies on 1.56% of the O sites, as a (111) film at 0% biaxial strain", "the polar phase's static permittivity normal to the film": {"r²SCAN+rVV10": 0.0, "r²SCAN": 0.1, "PBEsol": 0.1, "LDA": 0.0, "methods_agree_on_the_sign": "too close to tell"}, "the polar phase's e33, in C/m²": {"r²SCAN+rVV10": -0.22, "r²SCAN": -0.17, "PBEsol": -0.21, "LDA": -0.27, "methods_agree_on_the_sign": "yes"}, "the polar phase's d33 with its plane clamped, in pm/V": {"r²SCAN+rVV10": -0.65, "r²SCAN": -0.66, "PBEsol": -0.72, "LDA": -0.74, "methods_agree_on_the_sign": "yes"}, "the tetragonal phase's static permittivity normal to the film, with its fourfold axis at about 55° to the film's normal": {"r²SCAN+rVV10": -30.6, "r²SCAN": -6.5, "PBEsol": -23.7, "LDA": -14.9, "methods_agree_on_the_sign": "yes", "note": "In at least one method the other case's tetragonal cell is far from its pure phase."}, "the monoclinic phase's static permittivity normal to the film, with its long axis (when stress-free) at about 55° to the film's normal, its twofold axis at about 55° to the film's normal and the normal within its acute angle": {"r²SCAN+rVV10": -0.9, "r²SCAN": -0.2, "PBEsol": -0.2, "methods_agree_on_the_sign": "too close to tell", "note": "In at least one method the other case's monoclinic cell is far from its pure phase."}}, "r²SCAN+rVV10_structure_of_the_polar_phase": {"cell_A": [[10.475, 0.068, 0.066], [0.056, 10.059, 0.066], [0.056, 0.068, 10.138]], "fractional_positions": {"Sr": "0.9999 0.0136 0.0011", "Hf": "0.9817 0.9898 0.5009; 0.0145 0.7578 0.2507; 0.9819 0.4956 0.5022; 0.0145 0.2593 0.7427; 0.7328 0.7591 0.5005; 0.7285 0.2567 0.4988; 0.5175 0.7574 0.7512; 0.5159 0.7583 0.2510; 0.4886 0.4952 0.9985; 0.4834 0.4926 0.4978; 0.5171 0.2582 0.7482; 0.2632 0.9851 0.2535; 0.2339 0.7558 0.0003; 0.2306 0.7587 0.5011; 0.2523 0.2629 0.9881", "Zr": "0.0132 0.7588 0.7540; 0.9859 0.4848 0.9984; 0.0111 0.2651 0.2701; 0.7661 0.9888 0.7478; 0.7651 0.9873 0.2491; 0.7382 0.7608 0.0022; 0.7647 0.4889 0.7508; 0.7639 0.4918 0.2482; 0.7298 0.2559 0.9999; 0.4824 0.9891 0.0003; 0.4820 0.9887 0.5012; 0.5137 0.2569 0.2506; 0.2625 0.9850 0.7541; 0.2653 0.4933 0.7454; 0.2641 0.4922 0.2463; 0.2359 0.2566 0.4973", "O": "0.8651 0.8513 0.8710; 0.8806 0.8509 0.6225; 0.8689 0.8536 0.3783; 0.8748 0.8394 0.1318; 0.9343 0.5825 0.8182; 0.8152 0.5895 0.5690; 0.9328 0.5861 0.3197; 0.8150 0.5803 0.0640; 0.8698 0.3457 0.8746; 0.8805 0.3542 0.6229; 0.8642 0.3554 0.3791; 0.8881 0.3454 0.1265; 0.9287 0.0895 0.7827; 0.8094 0.0832 0.5520; 0.9392 0.0838 0.3057; 0.8008 0.0916 0.0740; 0.6147 0.8937 0.8759; 0.6303 0.8918 0.6247; 0.6153 0.8914 0.3754; 0.6293 0.8944 0.1262; 0.6830 0.6587 0.8181; 0.5648 0.6587 0.5681; 0.6834 0.6593 0.3203; 0.5667 0.6590 0.0721; 0.6161 0.3945 0.8726; 0.6312 0.3931 0.6237; 0.6148 0.3938 0.3744; 0.6330 0.3930 0.1243; 0.6785 0.1583 0.8180; 0.5623 0.1582 0.5700; 0.6813 0.1601 0.3194; 0.5529 0.1616 0.0664; 0.3702 0.8513 0.8771; 0.3796 0.8516 0.6273; 0.3666 0.8507 0.3770; 0.3839 0.8542 0.1262; 0.4340 0.5899 0.8183; 0.3165 0.5893 0.5664; 0.4322 0.5869 0.3151; 0.3166 0.5844 0.0659; 0.3732 0.3579 0.8684; 0.3844 0.3531 0.6202; 0.3650 0.3556 0.3703; 0.3862 0.3560 0.1193; 0.4227 0.0951 0.8238; 0.3123 0.0875 0.5724; 0.4297 0.0866 0.3190; 0.2930 0.0858 0.0706; 0.1268 0.8802 0.8704; 0.1285 0.8959 0.6240; 0.1157 0.8934 0.3773; 0.1415 0.8767 0.1346; 0.1813 0.6520 0.8241; 0.0667 0.6580 0.5721; 0.1837 0.6575 0.3250; 0.0711 0.6434 0.0789; 0.1224 0.3896 0.8737; 0.1330 0.3922 0.6231; 0.1164 0.3997 0.3756; 0.1320 0.3559 0.1213; 0.1681 0.1501 0.8375; 0.0619 0.1648 0.5571; 0.1810 0.1578 0.3165"}}, "notes_on_the_results": {"doubts": ["In every method the tetragonal cell has distorted with the cell's own period, and only 37 to 44% of the Hf and Zr that could have eight bonds keep them. That can halve its permittivity.", "In every method the monoclinic cell lies 35 to 43% of the way from the pure phase to the tetragonal phase, so its permittivity can be far from an undistorted one's."]}, "run_times": ["one phase's search with PET-MAD, and its r²SCAN+rVV10 relaxations in our DFT code, 3 runs (95 atoms): 459 to 1,059 s each on 4 vCPUs (AMD EPYC).", "one phase's search with PET-MAD, and its r²SCAN+rVV10 relaxations in our DFT code, 3 runs (95 atoms): 551 to 1,806 s each on 8 vCPUs (AMD EPYC).", "one phase's r²SCAN+rVV10 relaxations in our DFT code as a clamped film, with starts and steps from PET-MAD, 3 runs (95 atoms): 150 to 675 s each on 8 vCPUs (Intel Xeon).", "r²SCAN+rVV10 relaxations and responses to fields and strains, for 3 phases, in our DFT code (95 atoms): 8,769 s on 16 vCPUs (Intel Xeon).", "the phases relaxed again in r²SCAN, in our DFT code, with steps from PET-MAD (95 atoms): 310 s on 8 vCPUs (Intel Xeon).", "r²SCAN relaxations and responses to fields and strains, for 3 phases, in our DFT code (95 atoms): 2,817 s on 16 vCPUs (Intel Xeon).", "the phases relaxed again in PBEsol, in our DFT code, with steps from PET-MAD (95 atoms): 263 s on 8 vCPUs (Intel Xeon).", "PBEsol relaxations and responses to fields and strains, for 3 phases, in our DFT code (95 atoms): 2,176 s on 16 vCPUs (AMD EPYC).", "the phases relaxed again in LDA, in our DFT code, with steps from PET-MAD (95 atoms): 244 s on 8 vCPUs (Intel Xeon).", "LDA relaxations and responses to fields and strains, for 2 phases, in our DFT code (95 atoms): 1,146 s on 16 vCPUs (Intel Xeon).", "HSE06 single points in our DFT code, with a search for lower electronic states (95 atoms): 1,179 s on 16 vCPUs (Intel Xeon 6975P-C)."]}